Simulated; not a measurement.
{"formula": "PbZrO3", "space_group": "R-3c", "property": "relaxed structure and formation energy", "method": {"name": "r²SCAN", "program": "dft", "known_error": "On oxides and halides in our tests, it missed measured formation enthalpies by 0.07 eV per atom and volumes by 1% on average. Its competing phases and elements may have used any of our builds. Put on one zero, their energies agreed within 0.13 meV per atom in nine of ten, but about one magnetic run in fifty ended in another state."}, "notes": ["A learned potential took the relaxation's first steps, and DFT finished it. No distortion of lower symmetry was looked for, except any that an order of spins or orbitals brings, so the crystal may be unstable against one.", "The values with spin–orbit coupling rest on a further run, with no atom moved. All the others leave it out. In our tests on four compounds of Pb, formation energies lay 0.12 eV per atom below measured enthalpies on average without the coupling, and 0.03 below with it.", "The hull is built from a list of measured and predicted phases of these elements, in the same method. Most of those were relaxed by a learned potential and then loosely by DFT, which in a few left the potential's cell as it was.", "In our tests the cohesive energies of 22 transition metals missed by 0.4 eV per atom on average, and a compound carries its elements' errors in proportion.", "Without spin–orbit coupling, which lowers free atoms of Tl, Pb, Bi and Po, the cohesive energy is too high.", "The formation energy is relative to fcc Pb, ω-Zr (lower in r²SCAN than its usual form) and O₂ molecules.", "The gap in r²SCAN is typically 20 to 30% too narrow, by our tests.", "With spin–orbit coupling a gap in r²SCAN is usually too narrow, so it needn't be nearer the real one than the gap without."], "values": {"formation_energy_eV_per_atom": -2.694, "energy_above_hull_meV_per_atom": 50, "cohesive_energy_eV_per_atom": 6.1, "band_gap_eV": 3.2, "gap_is_direct": true, "least_direct_gap_eV": 3.2, "density_g_per_cm3": 8.13, "volume_Å3_per_atom": 14.16, "magnetic_order": "none", "formation_energy_with_spin_orbit_eV_per_atom": -2.628, "band_gap_with_spin_orbit_eV": 2.83, "least_direct_gap_with_spin_orbit_eV": 2.83, "dimensions_of_bonding": 3, "is_polar": false, "nearest_neighbours_Å": {"Zr–O": 2.1, "Pb–O": 2.55}, "neighbours": {"Pb": "9 O (3 at 2.55 and 6 at 2.94 Å) [3 more O at 3.32 Å]", "Zr": "6 O at 2.10 Å [ZrO₆ octahedron]", "O": "2 Zr at 2.10 Å (159° apart) and 3 Pb (1 at 2.55 and 2 at 2.94 Å)"}, "shortest_distances_of_other_pairs_Å": {"Pb–Zr": 3.56}, "lowest_mixture_of_other_formulas": [{"formula": "ZrO2", "space_group": "P2_1/c", "share_of_atoms": 0.6, "formation_energy_eV_per_atom": -3.742, "structure_is_from": "the Materials Project"}, {"formula": "PbO", "space_group": "P4/nmm", "share_of_atoms": 0.4, "formation_energy_eV_per_atom": -1.248, "structure_is_from": "the Materials Project"}], "energy_above_that_mixture_meV_per_atom": 50}, "measured": ["Measured on PbZrO3 (Pbam): density 8.3 g/cm³.", "Measured on ZrPbO3 (Pbam): volume 14.25 Å³/atom (300 K, diffraction).", "Measured on ZrPbO3 (Pbam): volume 14.27 Å³/atom (100 K, diffraction)."], "structure": {"cell": {"a": 5.864, "c": 14.259}, "sites": [["Pb", "6a", 0, 0, 0.25], ["Zr", "6b", 0, 0, 0], ["O", "18e", 0.4346, 0, 0.25]], "relaxed_in": "r²SCAN", "before_relaxation": {"source": "a calculated one from the Open Quantum Materials Database", "space_group": "R-3c", "cell": {"a": 5.883, "c": 14.179}, "sites": [["Pb", "6a", 0, 0, 0.25], ["Zr", "6b", 0, 0, 0], ["O", "18e", 0.4277, 0, 0.25]]}}, "notes_on_the_results": {"notes": ["Through its 9 O, Pb shares faces with 2 Zr, edges with 6 Pb and 6 Zr, and corners with 6 Pb. Through its 6 O, Zr shares faces with 2 Pb, edges with 6 Pb, and corners with 6 Zr (Zr–O–Zr 159°).", "Another structure of this formula, a measured one (COD 2003071) in space group Pbam, lies 16 meV per atom below the crystal. That structure has a formation energy of −2.710 eV per atom and 14.4 Å³ per atom, and is listed with 40 atoms in its primitive cell. On its own mesh of k-points, that structure's gap is 3.3 eV in r²SCAN.", "No moments survive from a start with parallel spins.", "The band gap is direct, at the zone-boundary point k = (0, 0.5, 1). Here k is in the reciprocal axes of the conventional cell."]}, "run_times": {"relaxation_and_ground_state": ["The learned potential PET-MAD, first guess at the structure, which DFT may not use (10 atoms): 17 s on 4 vCPUs (Intel Xeon).", "r²SCAN single point, 3 runs (10 atoms): from 4 s (4×4×4 k-mesh, spin-polarised) to 10 s (7×7×7 k-mesh) on 4 vCPUs, summing to 21 s.", "r²SCAN relaxation (10 atoms, 4×4×4 k-mesh, 5 steps): 10 s on 4 vCPUs (AMD EPYC).", "r²SCAN single point with band energies, 2 runs (10 atoms, 4×4×4 k-mesh): 9 s (bands at 61 k-points) and 13 s (bands at 17 k-points) on 4 vCPUs.", "r²SCAN+SOC single point with band energies (10 atoms, 50 k-points, bands at 8 k-points): 9 s on 4 vCPUs (AMD EPYC).", "r²SCAN+SOC single point with band energies (10 atoms, 50 k-points, with a search for the band edges over many further k-points): 7 s on 16 vCPUs (AMD EPYC).", "Together these used 7.1 vCPU-minutes."]}}